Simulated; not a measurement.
{"formula": "Mg7Zn5", "space_group": "C2/m", "property": "optical response and colour of a metal", "method": {"name": "r²SCAN", "program": "dft", "known_error": "In our tests on 21 metals, its reflectance near 633 nm missed the measured one by 4 percentage points in the median, but by 19 to 28 in copper, TiN and AuAl₂, and in an earlier test by 38 in VN."}, "notes": ["The spectrum is that of independent particles, without local fields or spin–orbit coupling. The free electrons' damping isn't calculated, but taken as 0.1 eV. The transitions between bands are smeared by 0.1 eV, and their lifetimes, which would smooth peaks and dips, are left out.", "A reflectance is a flat surface's at normal incidence, and the colour is that of its mirror reflection in daylight. They and ε are means over polarisations. The film is free-standing and has that mean ε, and the sunlight is AM1.5G. The sphere is far smaller than the wavelength, and a value for a range is a mean over photon energy.", "The lowest plasmon is taken as the first energy at which ε₁ rises through zero with an ε₂ under 2, or under 5 if that zero is sharp. The strongest peak of energy loss can lie far higher. Over 8 eV ε₁ often grazes zero, so the plasmon can be many eV wide, and another zero could have counted. Its energy hasn't been tested against measurement."], "structure": {"cell": {"a": 10.151, "b": 4.583, "c": 9.516, "beta": 94.11}, "sites": [["Mg", "2a", 0, 0, 0], ["Mg", "4i", 0.1784, 0, 0.7541], ["Mg", "4i", 0.3473, 0, 0.4963], ["Mg", "4i", 0.4796, 0, 0.7907], ["Zn", "2c", 0, 0, 0.5], ["Zn", "4i", 0.146, 0, 0.2876], ["Zn", "4i", 0.2846, 0, 0.0541]], "relaxed_in": "r²SCAN", "starting_structure": "a calculated one from the Alexandria database"}, "values": {"unscreened_plasma_energy_of_free_electrons_eV": 6.26, "least_unscreened_plasma_energy_over_polarisations_eV": 5.58, "polarisation_of_plasmon_and_onset": "in the direction in which the crystal conducts best", "lowest_plasmon_eV": 11.6, "interband_onset_eV": null, "reflectance_percent": {"450 nm": 86, "550 nm": 86, "633 nm": 85, "650 nm": 84}, "permittivity_at_633_nm": {"ε1": -39, "ε2": 28}, "interband_ε2": {"0.5 eV": 129, "0.75 eV": 91, "1 eV": 53, "1.25 eV": 44, "1.5 eV": 53, "2 eV": 25, "3 eV": 5.9, "5 eV": 1.1}, "plasmonic_quality_−ε1/ε2_at_633_nm": 1.4, "colour_CIELAB": {"L*": 94, "a*": 0, "b*": 0, "C*": 0}, "sunlight_absorbed_by_an_opaque_piece_percent": 18, "daylight_through_a_10_nm_film_percent": 13, "width_of_hyperbolic_range_eV": 0.0, "absorption_of_a_small_sphere_in_water_um2_per_um3": {"400 to 700 nm": 5.1, "700 to 1350 nm": 2.0}, "mean_interband_ε2_from_800_to_2500_nm": 68}, "ground_state": {"method": "r²SCAN", "program": "dft", "energy_above_hull_meV_per_atom": 62, "magnetic_order": "none"}, "notes_on_the_results": {"notes": ["The free electrons' plasma energy is 6.26 eV (6.7 at 38° from c, 6.5 along b and 5.6 at 42° from a). The plasmon is given for light polarised in the direction in which the crystal conducts best. With the transitions between bands, the lowest plasmon lies at 11.60 eV, where that polarisation's ε₁ rises through zero and ε₂, with the free electrons' part, is 0.31.", "For light polarised in the direction in which the crystal conducts best, the ε₂ of the transitions between bands is already over 1 at 0.3 eV, the lowest energy that is looked at, so no onset is given. A clear window, in which it stays under 1 just above the plasmon, is looked for only where the plasmon lies under 5 eV.", "At 633 nm, depending on the polarisation, the reflectance runs from 82 to 88%, a contrast of 6 points.", "The absorption of a small sphere of it in water has no strong, clear peak between 0.5 and 5 eV, but rises to 136 μm² per μm³ by 5 eV. The sphere's plasmon needs ε₁ near −3.5 and a small ε₂.", "From 1.28 eV to 1.56 eV, ε₁ is negative for one polarisation and positive for another. But to count as hyperbolic it has to be larger in size than ε₂ in both, and no such range is 0.05 eV wide. Within that stretch it comes nearest at 1.44 eV, where ε is −56 + 35i at 39° from c and 5.9 + 50i along b."]}, "run_times": {"this_property": ["r²SCAN single point with independent-particle optics (12 atoms, 300 k-points, 132 bands, k·p interpolation between the k-points): 51 s on 16 vCPUs (AMD EPYC)."]}}